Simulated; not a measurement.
{"formula": "LiBF4", "space_group": "P3_121", "property": "dielectric response", "method": {"name": "r²SCAN perturbation theory, at 0 K", "program": "dft", "known_error": "In our tests against measurements, in r²SCAN, electronic permittivities of main-group and closed-shell compounds were typically 4% too high (65 crystals), and static ones under 20 were 4% off (85, mostly measured at room temperature)."}, "notes": ["The indices and the reflectance, at normal incidence, hold well below the gap and above the vibrations, and the polarisability is by Clausius and Mossotti's relation. A single permittivity is a mean over directions, and the single index and the reflectance follow from the mean electronic permittivity. The principal indices are listed lowest first, and the birefringence is their spread.", "Tensors have x along a and y in the plane of a and b, and a Born tensor is that of the atom at its site's listed position, with a row for each direction of the field. An element's sites are numbered in the structure's order.", "The listed frequencies are harmonic, at Γ and transverse, with each degenerate set given once. Stability away from Γ wasn't calculated.", "The static permittivity is for a cell that keeps its shape, so it leaves out any part from a piezoelectric strain.", "The remaining notes are on the crystal's structure and ground state.", "The gap of a halide in r²SCAN is typically 25 to 35% too narrow, by our tests."], "structure": {"cell": {"a": 4.815, "c": 10.917}, "sites": [["Li", "3a", 0.4557, 0, "1/3"], ["B", "3b", 0.45, 0, "5/6"], ["F", "6c", 0.0889, 0.6628, 0.2657], ["F", "6c", 0.1529, 0.7418, 0.7983]], "relaxed_in": "r²SCAN", "starting_structure": "a measured one from the Crystallography Open Database"}, "values": {"static_permittivity": 3.64, "electronic_permittivity": 1.68, "ionic_permittivity": 1.96, "refractive_index": 1.3, "principal_refractive_indices": [1.296, 1.296, 1.299], "birefringence": 0.003, "reflectance_below_the_gap": 0.017, "electronic_polarisability_Å3_per_formula_unit": 3.23, "static_permittivity_tensor": [[3.87, 0, 0], [0, 3.87, 0], [0, 0, 3.18]], "electronic_permittivity_tensor": [[1.68, 0, 0], [0, 1.68, 0], [0, 0, 1.69]], "born_charges_e": [{"site": "Li", "mean": 1.05, "tensor": [[0.97, 0, 0], [0, 1.11, -0.05], [0, 0.06, 1.07]]}, {"site": "B", "mean": 2.28, "tensor": [[2.2, 0, 0], [0, 2.33, -0.04], [0, 0.04, 2.31]]}, {"site": "F1", "mean": -0.83, "tensor": [[-0.58, -0.06, -0.01], [-0.05, -0.92, -0.38], [-0.01, -0.4, -1.0]]}, {"site": "F2", "mean": -0.83, "tensor": [[-0.77, -0.32, -0.13], [-0.33, -1.04, -0.23], [-0.12, -0.23, -0.69]]}], "infrared_active_frequencies_cm-1": [32, 49, 64, 78, 84, 96, 120, 174, 327, 341, 382, 404, 416, 434, 493, 535, 539, 547, 559, 559, 795, 1031, 1046, 1047, 1047, 1144], "permittivity_that_each_adds": [0.01, 0.31, 0.29, 0.0, 0.02, 0.03, 0.09, 0.0, 0.0, 0.0, 0.34, 0.08, 0.19, 0.17, 0.0, 0.0, 0.01, 0.02, 0.01, 0.01, 0.0, 0.09, 0.24, 0.04, 0.0, 0.0], "other_optical_frequencies_cm-1": [59, 145, 304, 350, 397, 550, 788, 1036], "highest_polar_longitudinal_frequency_cm-1": 1162}, "ground_state": {"method": "r²SCAN", "program": "dft", "energy_above_hull_meV_per_atom": 5, "magnetic_order": "none"}, "notes_on_the_results": {"notes": ["Of the 1.96 that the ions add to the mean permittivity, 0.34 comes from the vibration at 382 cm⁻¹ (kinetic energy 66% Li and 33% F), 0.31 from that at 49 cm⁻¹ (89% F) and 0.29 from that at 64 cm⁻¹ (90% F). The polar vibrations' mean frequency, weighted by what each adds and taken over inverse squares, is 94 cm⁻¹.", "The lowest optical vibration's kinetic energy is 87% F, and the highest one's 79% B and 21% F.", "The remaining notes are on the crystal's structure and ground state.", "The crystal lies 5 meV per atom above another structure of this formula, one from our own calculations in space group Cmcm."]}, "run_times": {"this_property": ["r²SCAN DFPT Γ-point phonons, permittivity and Born charges with their ground state (18 atoms, 75 k-points, further k-points of its own for the field's response): 33 s on 16 vCPUs (AMD EPYC)."]}}